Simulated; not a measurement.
{"formula": "C15H12O7", "space_group": "P-1", "property": "relaxed structure and formation energy", "method": {"name": "r²SCAN+rVV10", "program": "dft", "known_error": "On molecular and organic crystals with hydrogen in our tests, none with a Hubbard U, it put 14 formation energies 0.1 eV per atom below their measured enthalpies, and made volumes 5% too small, on average. Its competing phases and elements may have used any of our builds. Put on one zero, their energies agreed within 0.13 meV per atom in nine of ten, but about one magnetic run in fifty ended in another state."}, "notes": ["The hull is built from a list of measured and predicted phases of these elements, in the same method. Most of those were relaxed by a learned potential and then loosely by DFT, which in a few left the potential's cell as it was.", "The formation energy leaves out zero-point energy, which matters with so much hydrogen.", "The cohesive energy is relative to free atoms, and not to free molecules.", "An organic compound can lie far above the hull and still keep, since its bonds change only over high barriers.", "The groups are judged by their atoms' distances, and leave out bonds to metals.", "A label such as C1 counts that element's sites, in the structure's order.", "The formation energy is relative to graphite, H₂ molecules and O₂ molecules.", "Our list of phases has no other structure of this formula, so none was compared.", "In a crystal of molecules, the gap in r²SCAN+rVV10 was typically 35 to 45% narrower than by G₀W₀ in our tests."], "structure": {"cell": {"a": 7.791, "b": 8.003, "c": 11.033, "alpha": 70.59, "beta": 85.03, "gamma": 79}, "sites": [["C", "2i", -0.0013, 0.1653, 0.3206], ["C", "2i", 0.1134, 0.9721, 0.6434], ["C", "2i", 0.1654, 0.8881, 0.1212], ["C", "2i", 0.1647, 0.0854, 0.3167], ["C", "2i", 0.1709, 0.8879, 0.3524], ["C", "2i", 0.1878, 0.348, 0.9206], ["C", "2i", 0.2488, 0.6008, 0.3037], ["C", "2i", 0.2542, 0.8042, 0.2494], ["C", "2i", 0.2573, 0.36, 0.0283], ["C", "2i", 0.2692, 0.8211, 0.0202], ["C", "2i", 0.2907, 0.2814, 0.8314], ["C", "2i", 0.3649, 0.3294, 0.4614], ["C", "2i", 0.4356, 0.3021, 0.0499], ["C", "2i", 0.4548, 0.762, 0.0404], ["C", "2i", 0.4686, 0.2296, 0.8508], ["H", "2i", 0.0518, 0.6934, 0.6985], ["H", "2i", 0.0325, 0.8614, 0.128], ["H", "2i", 0.0489, 0.3906, 0.9047], ["H", "2i", 0.157, 0.0344, 0.0906], ["H", "2i", 0.177, 0.4114, 0.0973], ["H", "2i", 0.2422, 0.8161, 0.4416], ["H", "2i", 0.2318, 0.303, 0.4767], ["H", "2i", 0.2349, 0.2721, 0.7477], ["H", "2i", 0.281, 0.1461, 0.294], ["H", "2i", 0.3732, 0.744, 0.8434], ["H", "2i", 0.4273, 0.3002, 0.552], ["H", "2i", 0.4413, 0.2531, 0.4038], ["O", "2i", 0.0074, 0.137, 0.6263], ["O", "2i", 0.1464, 0.5306, 0.2691], ["O", "2i", 0.1983, 0.8206, 0.9242], ["O", "2i", 0.2696, 0.9596, 0.6268], ["O", "2i", 0.3636, 0.5198, 0.3955], ["O", "2i", 0.4315, 0.8326, 0.2381], ["O", "2i", 0.5001, 0.3065, 0.1568]], "relaxed_in": "r²SCAN+rVV10", "before_relaxation": {"source": "a measured one from the Crystallography Open Database", "space_group": "P-1", "cell": {"a": 7.877, "b": 8.172, "c": 11.198, "alpha": 70.33, "beta": 84.84, "gamma": 78.88}, "sites": [["C", "2i", 0.0066, 0.1622, 0.3177], ["C", "2i", 0.1081, 0.9701, 0.6458], ["C", "2i", 0.1671, 0.8889, 0.1228], ["C", "2i", 0.1689, 0.0814, 0.3149], ["C", "2i", 0.1733, 0.8875, 0.3514], ["C", "2i", 0.1918, 0.3501, 0.917], ["C", "2i", 0.2472, 0.6046, 0.3032], ["C", "2i", 0.254, 0.8038, 0.2503], ["C", "2i", 0.2603, 0.3598, 0.0236], ["C", "2i", 0.269, 0.8224, 0.0227], ["C", "2i", 0.2945, 0.2847, 0.8292], ["C", "2i", 0.3602, 0.336, 0.4588], ["C", "2i", 0.4362, 0.3012, 0.0457], ["C", "2i", 0.4547, 0.7625, 0.0426], ["C", "2i", 0.4697, 0.232, 0.8495], ["H", "2i", 0.0299, 0.7143, 0.7008], ["H", "2i", 0.0486, 0.8616, 0.1309], ["H", "2i", 0.0714, 0.389, 0.9033], ["H", "2i", 0.1577, 0.0186, 0.0969], ["H", "2i", 0.1877, 0.4063, 0.0812], ["H", "2i", 0.2365, 0.8262, 0.4324], ["H", "2i", 0.2415, 0.312, 0.4744], ["H", "2i", 0.245, 0.2768, 0.7575], ["H", "2i", 0.2672, 0.1381, 0.293], ["H", "2i", 0.3967, 0.7393, 0.8418], ["H", "2i", 0.4189, 0.2971, 0.5397], ["H", "2i", 0.4227, 0.2718, 0.4038], ["O", "2i", 0.0055, 0.1337, 0.6276], ["O", "2i", 0.1509, 0.5357, 0.2654], ["O", "2i", 0.1984, 0.8232, 0.9287], ["O", "2i", 0.2622, 0.9549, 0.6296], ["O", "2i", 0.3562, 0.5245, 0.3973], ["O", "2i", 0.4308, 0.83, 0.239], ["O", "2i", 0.4974, 0.3042, 0.1534]]}}, "values": {"formation_energy_eV_per_atom": -0.375, "energy_above_hull_meV_per_atom": 251, "cohesive_energy_eV_per_atom": 5.19, "band_gap_eV": 2.72, "gap_is_direct": false, "least_direct_gap_eV": 2.74, "density_g_per_cm3": 1.59, "volume_Å3_per_atom": 9.36, "magnetic_order": "none", "covalent_groups_of_non_metals_per_formula_unit": {"C15H12O7": 1}, "dimensions_of_bonding": 0, "is_polar": false, "nearest_neighbours_Å": {"H–O": 0.99, "C–H": 1.08, "C–O": 1.21, "C–C": 1.33}, "neighbours": {"C1, C4, C6, C9 and C11": "1 H at 1.08 Å and 2 C at 1.33 to 1.49 Å (C–C–C 109 to 122°)", "C2": "2 O at 1.21 and 1.38 Å and 1 C at 1.46 Å", "C3": "2 H at 1.09 and 1.10 Å (107° apart) and 2 C at 1.50 and 1.51 Å (C–C–C 111°)", "C5": "1 H at 1.10 Å, 1 O at 1.43 Å and 2 C at 1.49 and 1.54 Å", "C7": "2 O at 1.21 and 1.32 Å (126° apart) and 1 C at 1.54 Å", "C8": "1 O at 1.43 Å and 3 C (1 at 1.51 and 2 at 1.54 Å)", "C10, C13 and C15": "1 O at 1.24 to 1.36 Å and 2 C at 1.38 to 1.50 Å", "C12": "3 H (1 at 1.08 and 2 at 1.09 Å) and 1 O at 1.45 Å", "C14": "3 C (1 at 1.41, 1 at 1.42 and 1 at 1.44 Å)", "H1, H2, H3, H4, H5, H6, H7, H8, H9, H11 and H12": "1 C at 1.08 to 1.10 Å", "H10": "1 O at 0.99 Å, facing 1 O at 1.69 Å (O–H···O 148°)", "O1, O5 and O6": "2 C at 1.32 to 1.45 Å (109 to 117° apart)", "O2, O3 and O4": "1 C at 1.21 to 1.24 Å", "O7": "1 H at 0.99 Å and 1 C at 1.33 Å"}, "lowest_mixture_of_other_formulas": [{"formula": "H2O", "space_group": "R-3", "share_of_atoms": 0.529, "formation_energy_eV_per_atom": -1.067, "structure_is_from": "the Materials Project"}, {"formula": "C", "share_of_atoms": 0.426}, {"formula": "CO2", "space_group": "Pa-3", "share_of_atoms": 0.044, "formation_energy_eV_per_atom": -1.384, "structure_is_from": "the Materials Project"}], "energy_above_that_mixture_meV_per_atom": 251}, "measured": ["Measured at 100 K: a = 7.877 Å, b = 8.172 Å, c = 11.198 Å, α = 70.33°, β = 84.84° and γ = 78.88° (Journal of the American Chemical Society, 2011; COD 4105640). The relaxed volume is 4.4% smaller. In the measured cell, the relaxed fractional coordinates put every atom but H within 0.08 Å of its measured place, and every H within 0.23 Å. A measured place of H is often rough, above all where it was found with X-rays, which hardly see H and put it too near the atom that it is bonded to."], "notes_on_the_results": {"notes": ["DFT reaches this structure both by itself and after a learned potential has taken the relaxation's first steps. No distortion of lower symmetry was looked for, except any that an order of spins or orbitals brings, so the crystal may be unstable against one.", "The strongest bonds, judged by their lengths, form separate C₁₅H₁₂O₇ groups, and the shortest contact between those is H–H at 2.13 Å. Between atoms other than H it is C–O at 3.01 Å.", "No moments survive from a start with parallel spins.", "The band gap is indirect, from the zone-boundary point k = (0, 0.5, 0.5) to Γ. The least direct gap lies at Γ. Here k is in the reciprocal axes of the conventional cell."]}, "run_times": {"relaxation_and_ground_state": ["The learned potential PET-MAD, first guess at the structure, which DFT may not use (68 atoms): 27 s on 4 vCPUs (Intel Xeon).", "r²SCAN+rVV10 single point, 2 runs (68 atoms, 18 k-points, spin-polarised): 19 to 25 s each on 16 vCPUs (Intel Xeon).", "r²SCAN+rVV10 relaxation, 4 runs (68 atoms): from 12 s (12 k-points, 6 steps) to 74 s (18 k-points, 15 steps) on 16 vCPUs (Intel Xeon), summing to 2.5 min.", "r²SCAN+rVV10 single point with band energies, 2 runs (68 atoms, 18 k-points): 34 s (bands at 95 k-points) and 54 s (bands at 31 k-points) on 16 vCPUs.", "Together these used 78 vCPU-minutes."]}}